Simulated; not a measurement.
{"formula": "SrCu4As3", "space_group": "P4/mmm", "property": "electric field gradients and quadrupole couplings", "method": {"name": "r²SCAN", "program": "dft", "known_error": "In our tests on 74 crystals, 83 quadrupole couplings of various elements lay typically 10% from the measured ones, and within 25% four times in five, though small ones can be far off."}, "notes": ["The gradients are for atoms at rest. Vzz is the tensor's principal value of largest size. A coupling is the size of eQVzz/h, for the isotope's tabulated quadrupole moment Q (Stone, IAEA, INDC(NDS)-0833, 2021). A site's number counts its element's sites in the structure's order."], "caution": "Some of these results are doubtful; see the notes after them.", "values": {"sites": {"Sr": {"Vzz_1e21_V_per_m2": -0.03}, "Cu": {"Vzz_1e21_V_per_m2": 0.64, "asymmetry": 0.07, "Vzz_axis": "at right angles to c", "isotope": "63Cu", "quadrupole_coupling_size_MHz": 3.41, "highest_NQR_line_MHz": 1.71}, "As1": {"Vzz_1e21_V_per_m2": -1.04, "asymmetry": 0.0, "isotope": "75As", "quadrupole_coupling_size_MHz": 7.83, "highest_NQR_line_MHz": 3.91}, "As2": {"Vzz_1e21_V_per_m2": 21.7, "asymmetry": 0.0, "isotope": "75As", "quadrupole_coupling_size_MHz": 163, "highest_NQR_line_MHz": 81.7}}}, "structure": {"cell": {"a": 4.207, "c": 7.82}, "sites": [["Sr", "1a", 0, 0, 0], ["Cu", "4i", 0, 0.5, 0.3295], ["As", "1b", 0, 0, 0.5], ["As", "2h", 0.5, 0.5, 0.166]], "relaxed_in": "r²SCAN", "starting_structure": "a calculated one from the Alexandria database"}, "ground_state": {"method": "r²SCAN", "program": "dft", "energy_above_hull_meV_per_atom": 14, "magnetic_order": "none"}, "notes_on_the_results": {"notes": ["Among the atoms of Cu, Vzz lies along 2 different directions.", "By Löwdin's projections, Cu's d orbitals hold 9.76 electrons, and dxy + dx²−y² − (dxz + dyz)/2 − dz² is 0.00, with z along the axis of Vzz. These counts move charge from anions to cations, so they compare only between sites with like neighbours, and to about 0.03 electron. A positive imbalance makes Vzz more positive, but uneven p orbitals, which aren't counted, often outweigh it.", "At Sr, As1 and As2, a coarser mesh of k-points may change the gradient by up to a quarter, or by 0.04 × 10²¹ V/m² where it is small.", "At Sr the asymmetry comes out as 0.00, and 87Sr's coupling and highest NQR line as 0.235 and 0.039 MHz. Only Vzz is given as a value, and it shows only that the gradient is near zero, since in a metal so small a one may be mostly the k-mesh's noise."]}, "run_times": {"this_property": ["r²SCAN single point with electric field gradients (8 atoms, 2,744 k-points): 16 s on 16 vCPUs (AMD EPYC).", "r²SCAN single point with electric field gradients (8 atoms, 1,296 k-points): 24 s on 4 vCPUs (AMD EPYC).", "r²SCAN single point (8 atoms, 648 k-points): 21 s on 4 vCPUs (AMD EPYC).", "Together these used 7.3 vCPU-minutes."]}}